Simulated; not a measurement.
{"formula": "Pd4Pt2Au", "space_group": "C2/m", "property": "orbital make-up of the electronic states", "method": {"name": "r²SCAN, with Löwdin's projections of the states", "program": "our DFT code", "known_error": "In our tests on 61 crystals, our DFT code and VASP agreed within 0.05 eV on a centre and 1 point on a share nine times in ten, but another choice of orbitals often changes a share by 10 to 60% of itself, and typically moves a centre by 0.1 eV, or by 0.3 for an early metal's d and 0.7 for a metal's p."}, "notes": ["Our DFT code projects the states on free atoms' orbitals, made orthogonal by Löwdin's method, and our own script averages over energy, so counts and shares are approximate.", "A shell's centre is the mean energy of the middle 80% of its filled states, over all its element's atoms, and its marks are the means around their 10% and 90% points. Its count includes its share of the bonds, so a formally empty shell has one too.", "Energies are from the Fermi level, and states are counted down to −12 eV. A shell may have gaps between its marks, so its centre is a mean and needn't be a level. Weight in a distant band can pull a mark far out, and the centre too.", "Densities of states are of both spins, and are converged to about 5%, except beside narrow peaks and in dips. Those at the Fermi level are averaged over about 0.1 eV, so beside a steep edge they take in its tail.", "The rest of the states lies in shells that aren't named, such as most elements' outer s, or in no orbital, as between the atoms. Most metals' empty p shells aren't projected on, so their neighbours' counts and shares take in part of that weight.", "These states are calculated without spin–orbit coupling, which would split Au 5d and Pt 5d."], "caution": "The crystal's structure or ground state is in some doubt; see the notes after the results.", "structure": {"cell": {"a": 8.776, "b": 3.939, "c": 6.289, "beta": 98.44}, "sites": [["Pd", "4i", 0.2848, 0, 0.8545], ["Pd", "4i", 0.4289, 0, 0.2893], ["Pt", "4i", 0.1441, 0, 0.4317], ["Au", "2a", 0, 0, 0]], "relaxed_in": "r²SCAN", "starting_structure": "a calculated one from the Alexandria database"}, "values": {"filled_shells": {"Pd 4d": {"electrons_per_atom": 9.3, "centre_eV": -2.5, "lower_mark_eV": -5.0, "upper_mark_eV": -0.5}, "Pt 5d": {"electrons_per_atom": 8.9, "centre_eV": -3.02, "lower_mark_eV": -5.4, "upper_mark_eV": -0.5}, "Au 5d": {"electrons_per_atom": 9.7, "centre_eV": -4.1, "lower_mark_eV": -5.6, "upper_mark_eV": -1.3}}, "states_at_the_fermi_level_per_eV_per_atom": 1.45, "mean_states_per_eV_per_atom_in_ranges_from_the_fermi_level": {"−1.5 to 0 eV": 1.65, "−0.3 to 0 eV": 1.86, "0 to 0.3 eV": 1.05, "0 to 1.5 eV": 0.44}, "shares_at_the_fermi_level_percent": {"Pd 4d": 55, "Pt 5d": 36, "Au 5d": 4, "the rest": 5}, "states_at_the_fermi_level_per_eV_per_atom_of_its_element": {"Pd 4d": 1.4, "Pt 5d": 1.81, "Au 5d": 0.43}}, "ground_state": {"method": "r²SCAN", "program": "our DFT code", "energy_above_hull_meV_per_atom": 25, "magnetic_order": "ferromagnetic", "kind_of_order_is_decided_in_this_method": false}, "notes_on_the_results": {"notes": ["Within 1.5 eV of the Fermi level the density of states, per eV and atom and averaged over about 0.1 eV, is highest (2.02) at −0.25 eV. Within 1.5 eV of the Fermi level it is lowest (0.23) at +0.80 eV.", "The remaining notes are on the crystal's structure and ground state.", "The magnetic order is undecided, since the lowest states are too close to rank with confidence. DFT often gives a metal weak moments that the real one lacks, so this one's may not be real.", "The moments vanish in a run with spin–orbit coupling, so the magnetic order that is given may exist only without it."]}, "run_times": {"this_property": ["Our DFT code, r²SCAN single point with density of states (7 atoms, 600 k-points, 3,564-point k-mesh for the density of states, spin-polarised): 2.5 min on 16 vCPUs (Intel Xeon)."]}}